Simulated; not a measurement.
{"formula": "TlBa2NbO6", "space_group": "I4/m", "property": "phonon spectrum", "method": {"name": "harmonic phonons by finite displacements in r²SCAN", "program": "The DFT code for the forces and phonopy 4.13 for the interpolation, with our own scripts for the force constants and sums", "known_error": "In our tests of r²SCAN on insulators without moments, the highest optical frequency at Γ, without any longitudinal shift, was typically 1.3% from the measured one (91 crystals) and the entropy at 298 K 1.2% (62), with nine in ten within about 6 and 4%, but one soft polar mode was 30% too low."}, "notes": ["The force constants are from frozen waves at 4 distinct wavevectors, on a superlattice that is at least 11 Å across.", "The LO–TO splitting is from Born charges and ε∞ found by perturbation theory with r²SCAN.", "The sums over the modes are given whether or not the crystal survives to each temperature, and leave out anharmonicity and thermal expansion.", "An instability between the calculated wavevectors could be missed, as could a weak one to a uniform strain.", "The Debye temperature is that of a Debye spectrum with the same mean frequency, and can lie far from the usual one, which rests on the sound waves.", "Wavevectors q are in the reciprocal axes of the conventional cell.", "The vibrations are calculated without spin–orbit coupling, which can shift them with such heavy atoms.", "The remaining notes are on the crystal's structure and ground state.", "The gap in r²SCAN is typically 20 to 30% too narrow, by our tests."], "caution": "Some of these results are doubtful; see the notes after them.", "values": {"has_imaginary_modes": false, "highest_frequency_cm-1": 772, "optical_frequencies_at_gamma_cm-1": [30, 30, 104, 104, 104, 104, 107, 114, 128, 150, 150, 160, 209, 209, 221, 286, 286, 287, 362, 362, 362, 471, 475, 521, 521, 522, 768], "frequencies_at_zone_boundary_cm-1": {"q = (1/2, 1/2, 0)": [54, 73, 80, 81, 83, 91, 93, 99, 103, 123, 175, 183, 190, 192, 194, 220, 220, 243, 325, 325, 330, 331, 401, 405, 477, 511, 512, 517, 666, 754], "q = (1/2, 0, 1/2)": [67, 69, 80, 80, 81, 82, 114, 122, 125, 128, 136, 151, 155, 172, 187, 197, 244, 249, 283, 287, 340, 342, 395, 395, 411, 413, 549, 552, 697, 762], "q = (0, 0, 1)": [72, 72, 77, 77, 78, 92, 92, 92, 101, 150, 170, 170, 186, 186, 198, 218, 218, 243, 325, 325, 326, 326, 402, 410, 475, 513, 513, 516, 667, 754]}, "dispersion_cm-1": {"(ζ, 0, 0)": {"ζ = 0": [0, 0, 0, 30, 30, 104, 104, 104, 107, 113, 114, 128, 150, 160, 203, 209, 221, 229, 286, 287, 361, 361, 362, 380, 471, 475, 521, 522, 686, 768], "ζ = 1/2*": [61, 62, 76, 77, 88, 90, 102, 122, 125, 133, 138, 141, 167, 185, 189, 209, 238, 248, 278, 300, 340, 346, 394, 396, 411, 455, 508, 551, 699, 756], "ζ = 1": [72, 72, 77, 77, 78, 92, 92, 92, 101, 150, 170, 170, 186, 186, 198, 218, 218, 243, 325, 325, 326, 326, 402, 410, 475, 513, 513, 516, 667, 754]}, "(ζ, ζ, 0)": {"ζ = 0": [0, 0, 0, 30, 30, 104, 104, 104, 107, 113, 114, 128, 150, 160, 203, 209, 221, 229, 286, 287, 361, 361, 362, 380, 471, 475, 521, 522, 686, 768], "ζ = 1/4*": [26, 52, 68, 89, 91, 93, 99, 102, 108, 120, 125, 157, 170, 172, 193, 218, 227, 228, 294, 295, 354, 354, 382, 393, 462, 472, 511, 514, 687, 763], "ζ = 1/2": [54, 73, 80, 81, 83, 91, 93, 99, 103, 123, 175, 183, 190, 192, 194, 220, 220, 243, 325, 325, 330, 331, 401, 405, 477, 511, 512, 517, 666, 754]}, "(0, 0, ζ)": {"ζ = 0": [0, 0, 0, 30, 30, 104, 104, 104, 104, 107, 118, 128, 150, 150, 209, 209, 221, 230, 286, 286, 361, 361, 362, 387, 471, 475, 521, 521, 687, 768], "ζ = 1/2*": [50, 50, 85, 86, 86, 94, 100, 100, 120, 120, 122, 138, 166, 166, 201, 219, 219, 231, 295, 295, 353, 353, 383, 396, 473, 486, 517, 517, 675, 770], "ζ = 1": [72, 72, 77, 77, 78, 92, 92, 92, 101, 150, 170, 170, 186, 186, 198, 218, 218, 243, 325, 325, 326, 326, 402, 410, 475, 513, 513, 516, 667, 754]}}, "density_of_states": {"bin_width_cm-1": 40, "percent_of_modes": [1, 11, 17, 12, 10, 7, 3, 6, 7, 5, 5, 3, 3, 5, 0, 0, 1, 3, 1, 2]}, "mean_frequency_cm-1": 264, "mean_frequency_by_element_cm-1": {"Tl": 125, "Ba": 95, "Nb": 249, "O": 346}, "debye_temperature_of_the_mean_frequency_K": 507, "widest_gap_cm-1": 108, "branch_groups": [{"branches": 18, "range_cm-1": [0, 255], "kinetic_energy_percent": {"O": 43, "Ba": 33, "Tl": 16}}, {"branches": 10, "range_cm-1": [275, 558], "kinetic_energy_percent": {"O": 84, "Nb": 15}}, {"branches": 1, "range_cm-1": [666, 699], "kinetic_energy_percent": {"O": 93}}, {"branches": 1, "range_cm-1": [751, 772], "kinetic_energy_percent": {"O": 100}}], "zero_point_energy_meV_per_atom": 49.1, "vibrational_free_energy_meV_per_atom": {"50 K": 49, "100 K": 46, "200 K": 30, "298 K": 6, "600 K": -107, "1000 K": -314}, "vibrational_entropy_J_per_K_mol_atoms": {"50 K": 3.0, "100 K": 9.1, "200 K": 19.6, "298 K": 27.5, "600 K": 43.3, "1000 K": 55.7}, "isochoric_heat_capacity_J_per_K_mol_atoms": {"50 K": 5.8, "100 K": 11.9, "200 K": 18.3, "298 K": 21.1, "600 K": 23.8, "1000 K": 24.5}, "isochoric_specific_heat_at_298_K_J_per_g_K": 0.316, "mean_on_site_force_constant_N_per_m": {"Tl": 231, "Ba": 89, "Nb": 414, "O": 146}, "rms_displacement_along_one_axis_at_298_K_Å": null, "rms_displacement_along_one_axis_at_0_K_Å": null, "rms_displacement_by_axis_at_298_K_Å": null}, "structure": {"cell": {"a": 5.939, "c": 8.48}, "sites": [["Tl", "2a", 0, 0, 0], ["Ba", "4d", 0, 0.5, 0.25], ["Nb", "2b", 0, 0, 0.5], ["O", "4e", 0, 0, 0.2655], ["O", "8h", 0.2343, 0.2963, 0]], "relaxed_in": "r²SCAN", "starting_structure": "a calculated one from the Alexandria database"}, "ground_state": {"method": "r²SCAN", "program": "dft", "energy_above_hull_meV_per_atom": 0, "magnetic_order": "none"}, "notes_on_the_results": {"notes": ["No mode is imaginary at the wavevectors that were calculated. Between them the interpolation dips to 16i cm⁻¹ in a few modes, which is probably its own error. Calculated directly at q = (1/8, 1/8, 0), where it gave 14i, the lowest mode is 20 cm⁻¹.", "The optical frequencies at Γ are without the shift of the longitudinal modes, which takes none above the highest.", "The zone's boundary is listed only where a wave doubles the cell. The softest mode there has 61% of its kinetic energy on O and 39% on Ba. O moves furthest.", "The displacements are unsettled and may be far off, and the sums at 50 to 200 K are less sure than the rest, since they rest on the longest waves, which the interpolation makes too soft.", "The dispersion's lines are in the reciprocal axes of the conventional cell, and run from Γ up to the wave that doubles the primitive cell. A point with * is interpolated, which is least sure for the lowest branches, and can make a real mode imaginary. At ζ = 0 the longitudinal modes have their shift for that direction. Here the interpolation may well make the lowest modes too soft."]}, "run_times": {"this_property": ["r²SCAN single point, 14 runs (10 atoms): from 12 s (128 k-points) to 41 s (200 k-points) on 4 vCPUs (Intel Xeon), summing to 6.2 min.", "r²SCAN single point, 41 runs: from 10 s (20 atoms, 64 k-points) to 94 s (80 atoms, 25 k-points) on 16 vCPUs, summing to 21 min.", "r²SCAN DFPT permittivity and Born charges with their ground state (10 atoms, 5×5×5 k-mesh, further k-points of its own for the field's response): 18 s on 16 vCPUs (Intel Xeon).", "phonopy, phonon spectrum and thermal properties from given force constants (10 atoms): 6 s on 4 vCPUs (AMD EPYC).", "phonopy, phonon density of states from given force constants (10 atoms): 3 s on 4 vCPUs (AMD EPYC).", "phonopy, phonon dispersion from given force constants (10 atoms): 2 s on 4 vCPUs (AMD EPYC).", "Together these used 6.0 vCPU-hours."]}}